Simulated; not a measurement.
{"formula": "Pd2Cu8Zn", "space_group": "P-1", "property": "Bader charges", "method": {"name": "r²SCAN, with Bader's analysis of the density", "program": "our DFT code", "known_error": "In our tests on over 100 crystals, our DFT code's and VASP's mean charges of an element differed by 0.01 e in the median, and by about 0.3 e at most, in perchlorates, where our DFT code's match a calculation with all the electrons."}, "notes": ["A Bader charge is not an oxidation state: in a salt it's usually smaller, and in an alloy it also counts how the atoms share the space.", "Our own script averages the atoms' charges, and gives any maximum of the density on a bond between two like atoms of a non-metal or metalloid to those atoms.", "Electrons between the atoms, as in an electride, count as an atom's unless the density has a maximum there."], "structure": {"cell": {"a": 4.494, "b": 5.803, "c": 5.769, "alpha": 107.28, "beta": 104.84, "gamma": 97.66}, "sites": [["Pd", "2i", 0.0989, 0.812, 0.3598], ["Cu", "2i", 0.1862, 0.6389, 0.7342], ["Cu", "2i", 0.2839, 0.4549, 0.093], ["Cu", "2i", 0.3602, 0.2821, 0.4514], ["Cu", "2i", 0.4529, 0.0904, 0.8236], ["Zn", "1a", 0, 0, 0]], "relaxed_in": "r²SCAN", "starting_structure": "a calculated one from the Alexandria database"}, "values": {"mean_charges_e": {"Pd": -0.41, "Cu": 0.06, "Zn": 0.33}, "mean_basin_volumes_Å3": {"Pd": 15.7, "Cu": 11.6, "Zn": 11.4}}, "ground_state": {"method": "r²SCAN", "program": "our DFT code", "energy_above_hull_meV_per_atom": 54, "magnetic_order": "none"}, "run_times": {"this_property": ["Our DFT code, r²SCAN single point with Bader charges (11 atoms, 693 k-points): 70 s on 16 vCPUs (Intel Xeon)."]}}